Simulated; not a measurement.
{"formula": "Ti4Pd5", "space_group": "P6_3/mcm", "property": "magnetic ground state among collinear orders", "method": {"name": "r²SCAN", "program": "dft", "known_error": "On metals with no moment on V to Ni or in an f shell in our tests, it told rightly whether a magnet has a net moment or is an antiferromagnet in 4 of 7, gave moments to 7 of 18 that have no magnetic order, and made weak magnets' moments several times too large. Its competing phases and elements may have used any of our builds. Put on one zero, their energies agreed within 0.13 meV per atom in nine of ten, but about one magnetic run in fifty ended in another state."}, "notes": ["The moments are spins alone, and a site's is that within a sphere whose radius is about 0.4 of its atom's shortest bond.", "A label such as Ti1 counts that element's sites, in the structure's order.", "r²SCAN can give a metal moments that are too large, or that the real one lacks, and can choose the wrong order."], "caution": "Some of these results are doubtful; see the notes after them.", "structure": {"cell": {"a": 7.716, "c": 5.425}, "sites": [["Ti", "2b", 0, 0, 0], ["Ti", "6g", 0.344, 0, 0.25], ["Pd", "4d", "1/3", "2/3", 0], ["Pd", "6g", 0.6766, 0, 0.25]], "relaxed_in": "r²SCAN", "starting_structure": "a calculated one from the Alexandria database"}, "values": {"magnetic_order": "antiferromagnetic", "kind_of_order_is_decided_in_this_method": true, "net_moment_μB_per_formula_unit": 0.0, "site_moments_μB": {"Ti1": [0.89, -0.89], "Ti2": [0.26, -0.26], "Pd2": [0.03, -0.03]}, "list_of_orders": [{"order": "the ground state's order (spins opposed in none of the Ti1–Ti1 pairs at 2.72 Å and 2/3 at 7.71 Å)", "energy_meV_per_magnetic_atom": -8.5}, {"order": "parallel spins", "energy_meV_per_magnetic_atom": 0}, {"order": "spins opposed in all of the Ti1–Ti1 pairs at 2.72 Å and none at 7.71 Å", "energy_meV_per_magnetic_atom": 35}, {"order": "spins opposed in half of the Ti1–Ti1 pairs at 2.72 Å and none at 7.71 Å", "energy_meV_per_magnetic_atom": 41}]}, "ground_state": {"method": "r²SCAN", "program": "dft", "energy_above_hull_meV_per_atom": 68}, "notes_on_the_results": {"notes": ["By their coarse meshes of k-points, the list's energies can be several meV off.", "Spins are parallel out to 5.42 Å, and opposed in 2/3 of the Ti1–Ti1 pairs at 7.72 Å and in none at 8.14 Å. That leaves out the Ti atoms with smaller moments. The spins form alternating (100) layers, 6.7 Å apart.", "This is the lowest state found from seven collinear starts. The list's distances and energies, per magnetic atom, are from rougher runs with fewer k-points, on the structure relaxed from parallel spins. With the two compared states relaxed and with the full k-points, this state lies 10.1 meV per magnetic atom below parallel spins. The list leaves out further states, from +42 up. The atoms that count as magnetic here are 1/4 of the Ti."]}}